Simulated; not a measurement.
{"material": "amorphous BeHfO₃ on InGaAs₂", "family": "amorphous insulators on silicon, germanium and other cubic channels", "design": {"channel": "InGaAs2", "host": "Hf", "guest": "Be", "share": 0.5, "nitrogen": 0}, "what": "one cell of amorphous BeHfO₃", "formula": "Be23Hf23O69", "method": "Quenched from the melt with the learned potential PET-MAD, which also gave the vibrations, and relaxed with its cell in r²SCAN (our DFT code). The gap with vibrations is from one snapshot, so its difference from the gap at rest is noisy. A gap is at Γ. It passes over one filled level for every 20 anions, and up to as many empty ones that are spread over fewer than ten atoms. The optical permittivity is from r²SCAN in VASP.", "check_against_measurements": {"summary": "This method failed its check, against internal photoemission from one group on 12 channels and photoemission from seven groups on silicon. Between channels, a change in the insulator's conduction edge over the channel's valence edge was 0.68 eV off (root mean square), where 0.5 was allowed and predicting no change gives 0.70. A change of insulator was 0.69 eV off for electrons, against 0.64, and 0.87 for holes, against 0.92. Without silica, both were about twice as far off as predicting no change. Against internal photoemission, the conduction edges of insulators other than silica lay 0.5 eV too low on silicon, on average, and 0.5 eV too high on germanium. Barriers for holes were 0.7 eV too high on average, and Al₂O₃'s and HfO₂'s on silicon 0.9 to 2.3 eV too high. Nine of the alloy channels weren't compared, SiGe among them. The channel's gap, which the barrier for electrons subtracts, is unchecked, as are the density, the permittivity and the bonds.", "properties": {}}, "caveats": ["By our own rule, a cell is partly crystallised if its cations' strongest Bragg peak is over half a perfect crystal's. Glassy ones have 0.15 to 0.4 of it, and some lie between.", "The hybrid's gaps of these glasses can miss those of real films by about 2 eV either way. Silica's is 9.9 eV against a measured 8.9 (Afanas'ev and Stesmans, 2000)."], "quench_ps": 14.1, "partly_crystallised": false, "density_g_cm3": 7.269, "optical_permittivity_zz": 3.768, "gap_ev": {"r2scan": 4.876, "hse06": 6.045, "dielectric_dependent_pbe0": 6.971, "dielectric_dependent_pbe0_with_vibrations": 6.559}, "cations": {"Be": {"anions_around": 3.696, "median_bond_angstrom": 1.624}, "Hf": {"anions_around": 6.739, "median_bond_angstrom": 2.125}}, "largest_force_left_ev_angstrom": 0.025, "structure_from_learned_potential": {"lattice_angstrom": [[10.764, 0.0, 0.0], [0.0, 10.764, 0.0], [0.0, 0.0, 10.764]], "sites_fractional": [["O", 0.6631, 0.2857, 0.2404], ["Be", 0.1265, 0.7089, 0.121], ["O", 0.5387, 0.9066, 0.8498], ["O", 0.459, 0.4212, 0.3187], ["Be", 0.0542, 0.5485, 0.5019], ["O", 0.5435, 0.4982, 0.5328], ["Hf", 0.7411, 0.5854, 0.8119], ["Hf", 0.5865, 0.0953, 0.5245], ["Hf", 0.466, 0.4686, 0.1325], ["O", 0.2719, 0.3356, 0.8625], ["O", 0.4961, 0.3659, 0.9833], ["Be", 0.761, 0.5712, 0.1361], ["O", 0.2253, 0.1017, 0.1463], ["Hf", 0.0247, 0.0184, 0.1342], ["O", 0.1875, 0.9997, 0.7804], ["Hf", 0.1367, 0.2541, 0.4396], ["Be", 0.644, 0.7309, 0.1985], ["Hf", 0.421, 0.4564, 0.8272], ["O", 0.5108, 0.1136, 0.7043], ["Hf", 0.2946, 0.0314, 0.3141], ["O", 0.3975, 0.9516, 0.1681], ["O", 0.3957, 0.5899, 0.0167], ["O", 0.0701, 0.1113, 0.9774], ["O", 0.762, 0.0143, 0.8249], ["O", 0.6314, 0.1764, 0.9357], ["Hf", 0.9734, 0.7822, 0.6744], ["O", 0.972, 0.115, 0.7598], ["O", 0.4618, 0.0224, 0.4112], ["Hf", 0.914, 0.7571, 0.9922], ["O", 0.8442, 0.2874, 0.0476], ["O", 0.1644, 0.7746, 0.7086], ["Hf", 0.8849, 0.6657, 0.3363], ["O", 0.6156, 0.5745, 0.1831], ["O", 0.7441, 0.5892, 0.427], ["O", 0.7339, 0.0375, 0.4218], ["O", 0.1846, 0.5666, 0.5756], ["O", 0.0683, 0.8374, 0.1136], ["Be", 0.2949, 0.7288, 0.2987], ["Hf", 0.2078, 0.2435, 0.0103], ["O", 0.8543, 0.4844, 0.2112], ["O", 0.9631, 0.1837, 0.5267], ["Be", 0.7273, 0.3555, 0.7211], ["Be", 0.5314, 0.9075, 0.1909], ["O", 0.5758, 0.8144, 0.0781], ["Be", 0.6863, 0.9575, 0.3107], ["Be", 0.1898, 0.9165, 0.64], ["Hf", 0.6919, 0.9669, 0.9899], ["O", 0.0655, 0.9218, 0.5666], ["O", 0.8633, 0.9441, 0.0518], ["O", 0.0795, 0.3669, 0.0644], ["O", 0.0389, 0.3219, 0.2947], ["Be", 0.6056, 0.2034, 0.773], ["O", 0.5504, 0.6136, 0.8303], ["O", 0.3326, 0.9355, 0.6134], ["Hf", 0.1681, 0.4126, 0.7026], ["Be", 0.5102, 0.367, 0.604], ["O", 0.4687, 0.1815, 0.1366], ["O", 0.6447, 0.0264, 0.1801], ["O", 0.7996, 0.5775, 0.9951], ["O", 0.7473, 0.7039, 0.6628], ["Be", 0.7356, 0.2821, 0.9557], ["Be", 0.0402, 0.1692, 0.6529], ["O", 0.0354, 0.608, 0.0657], ["Be", 0.7948, 0.5935, 0.5676], ["Be", 0.5947, 0.1673, 0.1977], ["O", 0.0464, 0.5794, 0.3531], ["O", 0.3733, 0.1209, 0.9454], ["O", 0.3077, 0.2113, 0.3724], ["O", 0.0282, 0.4054, 0.5417], ["Hf", 0.6427, 0.4239, 0.3918], ["O", 0.567, 0.2756, 0.4985], ["Hf", 0.6952, 0.8718, 0.7187], ["O", 0.9292, 0.6532, 0.8225], ["Hf", 0.4643, 0.7446, 0.9403], ["Be", 0.4976, 0.216, 0.9955], ["O", 0.3649, 0.4016, 0.6377], ["Hf", 0.129, 0.4769, 0.2177], ["O", 0.9092, 0.1054, 0.2492], ["O", 0.7756, 0.4762, 0.6548], ["O", 0.7954, 0.7178, 0.1737], ["Be", 0.3752, 0.0729, 0.0912], ["O", 0.9435, 0.6474, 0.5455], ["Be", 0.1727, 0.8533, 0.8358], ["Be", 0.8324, 0.1145, 0.7515], ["O", 0.3795, 0.6913, 0.6], ["Be", 0.0535, 0.0316, 0.8466], ["O", 0.0201, 0.8724, 0.8651], ["Be", 0.9101, 0.3237, 0.5187], ["O", 0.5792, 0.9009, 0.5821], ["O", 0.8087, 0.3375, 0.4218], ["O", 0.7421, 0.7912, 0.8981], ["O", 0.7387, 0.2082, 0.695], ["Hf", 0.9355, 0.9993, 0.45], ["O", 0.3122, 0.8386, 0.8949], ["O", 0.2358, 0.4265, 0.3803], ["Hf", 0.9384, 0.4429, 0.9677], ["O", 0.1124, 0.0656, 0.3682], ["O", 0.0254, 0.4037, 0.8154], ["O", 0.8472, 0.9195, 0.6188], ["O", 0.7655, 0.391, 0.8637], ["Hf", 0.8569, 0.2898, 0.2393], ["O", 0.5675, 0.3512, 0.7412], ["O", 0.6025, 0.8352, 0.3042], ["Be", 0.3366, 0.3374, 0.3056], ["O", 0.2264, 0.6516, 0.2019], ["O", 0.2917, 0.3709, 0.1575], ["Be", 0.2526, 0.6602, 0.6774], ["O", 0.2724, 0.5645, 0.7893], ["O", 0.2753, 0.8531, 0.3703], ["O", 0.1679, 0.232, 0.6306], ["Hf", 0.4336, 0.8282, 0.4841], ["O", 0.409, 0.6711, 0.3632], ["Hf", 0.3658, 0.5343, 0.4852], ["Hf", 0.3802, 0.003, 0.7877], ["O", 0.912, 0.8478, 0.3529]]}, "structure_after_r2scan": {"lattice_angstrom": [[10.862, -0.312, -0.024], [-0.312, 10.512, -0.101], [-0.024, -0.101, 10.847]], "sites_fractional": [["O", 0.6593, 0.2975, 0.2374], ["Be", 0.1231, 0.7196, 0.1144], ["O", 0.5275, 0.8884, 0.8402], ["O", 0.4608, 0.4223, 0.3269], ["Be", 0.0618, 0.5481, 0.5114], ["O", 0.545, 0.5075, 0.5382], ["Hf", 0.7398, 0.5725, 0.8136], ["Hf", 0.5917, 0.0986, 0.5316], ["Hf", 0.4807, 0.4482, 0.1376], ["O", 0.2681, 0.3374, 0.8595], ["O", 0.5033, 0.3612, 0.9742], ["Be", 0.7651, 0.5705, 0.1382], ["O", 0.2303, 0.1028, 0.1417], ["Hf", 0.0245, 0.0264, 0.1485], ["O", 0.1871, 0.0099, 0.7877], ["Hf", 0.1285, 0.2474, 0.4297], ["Be", 0.6461, 0.7298, 0.1929], ["Hf", 0.4288, 0.4512, 0.8275], ["O", 0.5085, 0.112, 0.707], ["Hf", 0.2962, 0.0326, 0.3084], ["O", 0.3963, 0.9527, 0.1652], ["O", 0.4115, 0.5776, 0.0365], ["O", 0.0654, 0.1188, 0.9853], ["O", 0.7534, 0.0087, 0.8182], ["O", 0.6335, 0.1729, 0.9325], ["Hf", 0.9638, 0.7852, 0.685], ["O", 0.9709, 0.1164, 0.7588], ["O", 0.4612, 0.0287, 0.4127], ["Hf", 0.9076, 0.7612, 0.9967], ["O", 0.8468, 0.2921, 0.0496], ["O", 0.1561, 0.7797, 0.706], ["Hf", 0.8964, 0.6569, 0.3352], ["O", 0.6245, 0.5682, 0.1927], ["O", 0.7535, 0.5926, 0.4328], ["O", 0.7267, 0.0345, 0.4183], ["O", 0.1913, 0.5577, 0.5964], ["O", 0.0647, 0.8476, 0.1148], ["Be", 0.2865, 0.7327, 0.2997], ["Hf", 0.2089, 0.2501, 0.0132], ["O", 0.8628, 0.493, 0.2152], ["O", 0.9574, 0.1753, 0.5184], ["Be", 0.7378, 0.3462, 0.7129], ["Be", 0.5253, 0.8988, 0.1774], ["O", 0.5712, 0.809, 0.0667], ["Be", 0.6714, 0.966, 0.3012], ["Be", 0.1841, 0.9301, 0.6464], ["Hf", 0.6911, 0.9591, 0.9878], ["O", 0.0596, 0.9631, 0.5837], ["O", 0.8592, 0.9496, 0.0537], ["O", 0.0896, 0.3814, 0.0592], ["O", 0.0376, 0.3196, 0.2849], ["Be", 0.6075, 0.1998, 0.7755], ["O", 0.5585, 0.6095, 0.8332], ["O", 0.325, 0.943, 0.6152], ["Hf", 0.1664, 0.3876, 0.6957], ["Be", 0.5155, 0.373, 0.6077], ["O", 0.468, 0.1937, 0.1358], ["O", 0.6389, 0.0337, 0.1727], ["O", 0.7949, 0.5669, 0.9967], ["O", 0.7591, 0.6969, 0.6675], ["Be", 0.7446, 0.2779, 0.9529], ["Be", 0.0444, 0.1164, 0.6364], ["O", 0.0308, 0.6186, 0.0541], ["Be", 0.8073, 0.5901, 0.5702], ["Be", 0.5913, 0.1721, 0.1931], ["O", 0.0593, 0.5802, 0.3618], ["O", 0.3777, 0.1225, 0.9455], ["O", 0.3027, 0.2118, 0.3754], ["O", 0.0312, 0.3982, 0.5382], ["Hf", 0.6437, 0.4274, 0.3979], ["O", 0.5666, 0.2798, 0.5036], ["Hf", 0.6836, 0.8579, 0.7178], ["O", 0.9256, 0.6487, 0.8269], ["Hf", 0.4346, 0.7274, 0.9271], ["Be", 0.5013, 0.2125, 0.9905], ["O", 0.368, 0.4019, 0.6465], ["Hf", 0.1394, 0.4803, 0.2221], ["O", 0.8933, 0.1043, 0.2543], ["O", 0.7826, 0.4673, 0.6471], ["O", 0.7996, 0.7209, 0.1733], ["Be", 0.3713, 0.0751, 0.0885], ["O", 0.955, 0.6464, 0.5521], ["Be", 0.1643, 0.8615, 0.8385], ["Be", 0.8319, 0.1065, 0.7431], ["O", 0.3802, 0.6998, 0.6053], ["Be", 0.0486, 0.0403, 0.8527], ["O", 0.015, 0.878, 0.8659], ["Be", 0.9086, 0.3163, 0.5172], ["O", 0.5765, 0.9006, 0.5795], ["O", 0.808, 0.3358, 0.4209], ["O", 0.7447, 0.7872, 0.8962], ["O", 0.7357, 0.1961, 0.6822], ["Hf", 0.9145, 0.9957, 0.4456], ["O", 0.2957, 0.8442, 0.9034], ["O", 0.2366, 0.4274, 0.384], ["Hf", 0.9487, 0.4513, 0.9619], ["O", 0.1029, 0.0614, 0.3422], ["O", 0.0362, 0.4109, 0.8124], ["O", 0.8377, 0.9161, 0.6131], ["O", 0.7814, 0.3781, 0.8538], ["Hf", 0.8528, 0.2906, 0.2396], ["O", 0.5768, 0.3534, 0.7411], ["O", 0.5975, 0.8352, 0.2909], ["Be", 0.3352, 0.341, 0.312], ["O", 0.2219, 0.6632, 0.192], ["O", 0.2935, 0.3697, 0.1649], ["Be", 0.2575, 0.6684, 0.6891], ["O", 0.3161, 0.6038, 0.8115], ["O", 0.2644, 0.8574, 0.3724], ["O", 0.1651, 0.2142, 0.6159], ["Hf", 0.4209, 0.8386, 0.4865], ["O", 0.3932, 0.675, 0.3691], ["Hf", 0.369, 0.5375, 0.4953], ["Hf", 0.3783, 0.9997, 0.7932], ["O", 0.932, 0.8422, 0.35]]}, "run_times": ["r²SCAN and HSE06 on the channel's crystal in our DFT code (8 atoms): 279 s on 16 vCPUs (AMD EPYC).", "melt, quench and vibrations of the glass with PET-MAD, 6 runs (115 atoms): 3,082 to 3,896 s each on 4 vCPUs (AMD EPYC).", "r²SCAN relaxation of the glass in our DFT code, 6 runs (115 atoms): 161 to 520 s each on 16 vCPUs (AMD EPYC, Intel Xeon).", "levels of the glass in our DFT code, once with HSE06 and twice with dielectric-dependent PBE0, 6 runs (115 atoms): 367 to 739 s each on 16 vCPUs (AMD EPYC, Intel Xeon).", "melt and quench of the insulator on the channel with PET-MAD, 10 runs (260 atoms): 1,056 to 2,362 s each on 16 vCPUs (AMD EPYC).", "r²SCAN relaxation of the stack in our DFT code, 10 runs (260 atoms): 331 to 962 s each on 16 vCPUs (AMD EPYC, Intel Xeon)."]}